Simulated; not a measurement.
{"material": "amorphous SiO₂/largely crystalline HfO₂ with an oxide layer of 75% Ge and 25% Mg", "family": "dipole layers between amorphous silica and largely crystalline hafnia", "design": {"dopant": "Mg", "codopant": "Ge", "share": 75}, "added_cations_1e14_per_cm2": {"Ge": 5.44, "Mg": 1.81}, "method": "Learned potentials made this structure. NEP89 quenched the two films, and PET-MAD relaxed them, and then, with every mass set to 25 u, melted the middle of the stack at 5000 K, held it at 3200 K for 4.5 ps, cooled it to 1400 K in 9 ps and then to 100 K, and relaxed it. r²SCAN at 500 eV (PAW, Γ point, dipole correction) then relaxed it for up to 12 steps, towards 0.12 eV/Å. Atoms tagged 0 stayed where the potentials put them, and those tagged 2 moved as one body. The undoped stacks' and crystalline oxides' values were calculated beforehand in the DFT code, with the same PAW files. A threshold shift is the vacuum step of a blank, which is the same stack with a layer of HfO₂, less this stack's.", "check_against_measurements": "This method missed its check: for six elements, differences between mean shifts were 0.32 V off, where 0.25 was allowed and predicting no change gives 0.44. That supports a large change's direction, and not its size. The other quantities are unchecked. No measured shift was compared for Ge.", "limits": "There is no silicon channel, gate metal or fixed charge, and the layer was put at the interface by hand. The potentials have no explicit long-range electrostatics. PET-MAD's energies favour large dipoles more than r²SCAN's do, so it probably exaggerates differences between layers. The slab's free faces can set its gap. The melt's height is fixed by an assumed volume for each oxide, which the added thickness mostly repeats.", "note": "This is one small glass. Its step scatters from glass to glass by 0.6 to 1.2 V, depending on the layer, so only the mean of many is a prediction. A state's shares are as the DFT code divides it among the atoms, and another division would give other shares.", "zero_of_the_shifts": "The blank only adds HfO₂ to HfO₂, which should shift nothing, yet its vacuum step lies 0.26 ± 0.05 V from that of the stack with no layer, for an unknown cause. So the zero of these shifts is unsure by about that much, and those from the blank were mostly more negative than the measured ones. This layer's mean shift is negative from the blank and positive from the stack with no layer, so the calculation doesn't show which way it moves a threshold.", "threshold_shift_of_all_cells_V": {"mean": -0.193, "standard_error": 0.07, "cells": 127, "mean_from_the_stack_with_no_layer": 0.063}, "r2SCAN": {"vacuum_step_hafnia_less_silica_eV": -2.15, "slab_gap_eV": 3.476, "highest_filled_state_shares": {"Si": 0.04, "O": 0.94, "Hf": 0.0, "Ge": 0.0, "Mg": 0.02}, "lowest_empty_state_shares": {"Si": 0.01, "O": 0.55, "Hf": 0.31, "Ge": 0.12, "Mg": 0.01}, "threshold_shift_V": -0.252, "largest_force_left_eV_per_angstrom": 0.098, "dopants": {"Ge": {"effective_coordination_number": 4.12, "oxygen_bond_angstrom": 1.771, "share_of_its_oxygens_on_Si": 0.3, "share_of_its_oxygens_on_Hf": 0.45}, "Mg": {"effective_coordination_number": 4.3, "oxygen_bond_angstrom": 2.03, "share_of_its_oxygens_on_Si": 0.22, "share_of_its_oxygens_on_Hf": 0.78}}, "Si_O_Si_bridges": 43, "oxygens_on_one_Si": 10, "O_O_bonds": 0}, "structure_from_the_learned_potentials": {"cell_angstrom": [10.5, 10.5, 29.0], "elements": "Si O O O O O Si Si Si O O Si O O O O Si O Si O O Si Si O O O Si O O Si O O Si Si O Si O Si O O Si Si Si O O O O O Si O O O O O O O O O Si O O O Si O Si O Si O O O Si O Hf Hf Hf O O O O O O O O O O O O Hf Hf Hf O O Hf Hf Hf O Hf Hf O Hf Hf O O O O O Hf O O O Hf Hf O Hf O O O Hf O Hf O O O O O O O O Hf O O O O O O Hf Hf Hf O Hf O O O O O Ge O O Mg O Ge O Ge O Ge Ge O Mg O O O O O Ge O O", "tags": "1110001011101001010110000001010001111000110010010101001010110110100101012222112221122111111211222121212111221111211122122111122222122121222111221111111111111111111111", "positions_angstrom": [[9.524, 4.883, 11.4], [9.162, 5.255, 9.867], [5.078, 10.276, 10.576], [1.648, 9.165, 5.656], [3.771, 7.743, 5.278], [7.476, 1.032, 5.919], [5.925, 3.619, 15.979], [8.667, 5.42, 8.332], [6.739, 5.184, 11.499], [2.57, 9.228, 15.034], [6.642, 4.205, 10.201], [5.131, 8.196, 6.065], [1.191, 7.893, 11.088], [7.151, 5.95, 8.212], [3.136, 3.356, 7.222], [6.96, 6.743, 11.062], [9.757, 3.975, 6.31], [8.124, 4.641, 12.205], [4.71, 3.02, 7.194], [4.9, 2.671, 11.341], [1.798, 4.211, 9.456], [0.182, 9.459, 6.272], [2.316, 7.725, 5.975], [6.136, 0.165, 7.942], [9.752, 8.157, 5.935], [8.655, 4.036, 7.499], [6.038, 0.501, 6.382], [2.401, 10.074, 10.488], [9.465, 2.635, 5.505], [1.702, 3.641, 10.986], [4.958, 1.707, 6.256], [1.26, 6.576, 5.555], [10.224, 6.617, 6.12], [2.653, 8.532, 10.913], [2.288, 1.445, 15.701], [5.924, 2.762, 10.104], [5.398, 4.984, 12.387], [5.891, 5.716, 7.224], [1.317, 1.88, 8.523], [0.708, 3.971, 7.027], [6.372, 0.01, 9.556], [4.216, 3.807, 12.324], [0.189, 0.71, 8.682], [9.818, 6.382, 7.691], [9.074, 8.314, 11.597], [0.458, 9.828, 7.848], [9.933, 0.17, 5.556], [6.926, 1.473, 10.056], [9.016, 1.282, 6.273], [2.033, 2.068, 11.187], [6.062, 6.858, 6.05], [0.037, 0.514, 10.288], [9.345, 1.273, 7.893], [4.539, 5.926, 8.115], [3.537, 7.635, 9.917], [2.402, 7.455, 7.585], [10.241, 6.066, 12.201], [9.585, 5.311, 5.382], [1.383, 0.599, 11.24], [2.875, 4.509, 11.673], [4.741, 8.423, 7.636], [3.591, 8.58, 12.24], [10.46, 7.636, 12.104], [5.104, 2.772, 8.738], [7.504, 8.274, 11.218], [5.697, 9.625, 5.559], [1.774, 3.389, 8.092], [0.138, 3.717, 11.451], [5.662, 4.224, 6.624], [6.187, 9.487, 15.897], [3.788, 7.325, 8.392], [7.325, 9.219, 9.888], [4.449, 4.622, 23.282], [7.949, 9.875, 23.3], [6.199, 1.958, 22.185], [7.949, 0.843, 21.908], [6.166, 9.863, 19.009], [4.941, 4.608, 15.143], [6.201, 8.58, 23.669], [4.45, 3.369, 21.697], [7.953, 8.624, 21.715], [9.601, 9.928, 19.824], [1.164, 0.181, 12.8], [6.197, 5.77, 23.714], [6.196, 0.524, 23.721], [0.424, 3.978, 15.323], [6.222, 2.086, 20.146], [2.611, 6.441, 18.312], [4.456, 8.868, 19.664], [5.918, 6.085, 18.556], [10.291, 10.003, 15.222], [4.449, 0.842, 21.9], [9.778, 6.379, 18.295], [0.941, 3.343, 19.581], [4.449, 9.877, 23.297], [0.949, 0.843, 21.901], [0.949, 4.624, 23.287], [7.853, 3.07, 19.399], [4.451, 8.622, 21.713], [6.122, 0.585, 17.261], [7.948, 4.622, 23.285], [0.98, 5.222, 18.931], [2.699, 0.526, 23.718], [9.238, 6.264, 16.314], [6.529, 4.627, 19.8], [2.632, 7.581, 20.08], [2.701, 7.212, 22.194], [9.696, 3.33, 23.66], [9.733, 2.407, 20.004], [2.779, 10.052, 19.382], [4.703, 3.282, 19.517], [0.856, 9.028, 19.582], [9.702, 8.583, 23.67], [7.967, 8.871, 19.577], [3.972, 5.13, 19.062], [9.707, 7.411, 20.057], [7.95, 6.098, 21.902], [9.698, 1.961, 22.189], [8.458, 9.686, 17.318], [9.701, 7.214, 22.195], [2.701, 5.771, 23.715], [5.84, 4.032, 17.567], [0.797, 10.44, 17.871], [0.861, 7.667, 18.031], [2.71, 2.438, 20.009], [2.7, 3.331, 23.652], [0.944, 3.37, 21.703], [9.7, 0.526, 23.722], [2.699, 1.96, 22.183], [7.949, 3.371, 21.7], [1.576, 2.69, 17.745], [9.699, 5.771, 23.715], [0.951, 6.095, 21.901], [6.14, 6.533, 16.556], [0.95, 8.621, 21.713], [9.104, 4.324, 16.114], [0.949, 9.877, 23.296], [6.2, 7.213, 22.193], [6.198, 3.328, 23.654], [2.742, 0.868, 17.801], [7.848, 7.246, 18.303], [6.114, 7.506, 20.12], [4.45, 6.096, 21.896], [2.699, 8.583, 23.667], [0.4, 8.094, 13.571], [9.878, 0.087, 16.81], [4.666, 7.622, 14.588], [3.695, 3.06, 13.584], [3.983, 1.607, 14.614], [4.697, 10.425, 13.783], [0.993, 2.538, 16.046], [4.513, 1.716, 18.223], [4.629, 6.239, 15.641], [9.862, 1.852, 16.398], [5.014, 9.606, 12.216], [1.121, 9.55, 14.178], [6.61, 8.922, 12.432], [7.495, 8.025, 16.387], [4.383, 7.578, 18.196], [4.077, 10.25, 16.753], [5.543, 2.038, 15.788], [9.077, 4.363, 18.154], [7.416, 3.829, 15.364], [4.421, 9.264, 15.223], [3.073, 6.127, 16.426], [7.554, 1.808, 17.895]]}, "structure_after_r2SCAN": {"cell_angstrom": [10.5, 10.5, 29.0], "elements": "Si O O O O O Si Si Si O O Si O O O O Si O Si O O Si Si O O O Si O O Si O O Si Si O Si O Si O O Si Si Si O O O O O Si O O O O O O O O O Si O O O Si O Si O Si O O O Si O Hf Hf Hf O O O O O O O O O O O O Hf Hf Hf O O Hf Hf Hf O Hf Hf O Hf Hf O O O O O Hf O O O Hf Hf O Hf O O O Hf O Hf O O O O O O O O Hf O O O O O O Hf Hf Hf O Hf O O O O O Ge O O Mg O Ge O Ge O Ge Ge O Mg O O O O O Ge O O", "tags": "1110001011101001010110000001010001111000110010010101001010110110100101012222112221122111111211222121212111221111211122122111122222122121222111221111111111111111111111", "positions_angstrom": [[9.558, 4.995, 11.412], [9.2, 5.298, 9.864], [5.139, 10.355, 10.558], [1.648, 9.165, 5.656], [3.771, 7.743, 5.278], [7.476, 1.032, 5.919], [6.068, 4.143, 16.009], [8.667, 5.42, 8.332], [6.802, 5.32, 11.416], [2.747, 9.613, 15.084], [6.686, 4.281, 10.16], [5.131, 8.196, 6.065], [1.273, 7.974, 11.157], [7.151, 5.95, 8.212], [3.136, 3.356, 7.222], [7.109, 6.873, 11.006], [9.757, 3.975, 6.31], [8.141, 4.749, 12.19], [4.71, 3.02, 7.194], [4.936, 2.811, 11.353], [1.794, 4.23, 9.445], [0.182, 9.459, 6.272], [2.316, 7.725, 5.975], [6.136, 0.165, 7.942], [9.752, 8.157, 5.935], [8.655, 4.036, 7.499], [6.038, 0.501, 6.382], [2.444, 10.15, 10.457], [9.465, 2.635, 5.505], [1.723, 3.708, 10.987], [4.958, 1.707, 6.256], [1.26, 6.576, 5.555], [10.224, 6.617, 6.12], [2.728, 8.623, 10.923], [2.442, 2.006, 15.695], [5.943, 2.845, 10.094], [5.422, 5.212, 12.24], [5.891, 5.716, 7.224], [1.317, 1.88, 8.523], [0.708, 3.971, 7.027], [6.43, 0.093, 9.546], [4.284, 4.009, 12.291], [0.189, 0.71, 8.682], [9.818, 6.382, 7.691], [9.164, 8.478, 11.702], [0.458, 9.828, 7.848], [9.933, 0.17, 5.556], [6.958, 1.566, 10.046], [9.016, 1.282, 6.273], [2.038, 2.137, 11.207], [6.062, 6.858, 6.05], [0.054, 0.538, 10.293], [9.345, 1.273, 7.893], [4.539, 5.926, 8.115], [3.567, 7.686, 9.922], [2.402, 7.455, 7.585], [10.231, 6.196, 12.243], [9.585, 5.311, 5.382], [1.412, 0.654, 11.222], [2.89, 4.595, 11.648], [4.741, 8.423, 7.636], [3.666, 8.737, 12.253], [10.546, 7.759, 12.182], [5.104, 2.772, 8.738], [7.614, 8.409, 11.234], [5.697, 9.625, 5.559], [1.774, 3.389, 8.092], [0.181, 3.841, 11.503], [5.662, 4.224, 6.624], [6.39, 9.972, 15.958], [3.788, 7.325, 8.392], [7.438, 9.351, 9.904], [4.724, 5.411, 23.324], [8.224, 10.663, 23.342], [6.474, 2.746, 22.227], [8.224, 1.631, 21.949], [6.412, 10.554, 19.045], [5.239, 5.153, 15.033], [6.476, 9.369, 23.711], [4.725, 4.158, 21.739], [8.228, 9.413, 21.756], [9.876, 10.628, 19.83], [1.203, 0.23, 12.776], [6.472, 6.558, 23.756], [6.471, 1.312, 23.763], [0.618, 4.568, 15.412], [6.479, 2.843, 20.177], [2.9, 7.1, 18.4], [4.696, 9.595, 19.698], [6.153, 6.81, 18.632], [10.442, 10.161, 15.276], [4.724, 1.63, 21.942], [10.041, 7.058, 18.351], [1.225, 4.016, 19.6], [4.723, 10.665, 23.339], [1.224, 1.632, 21.942], [1.224, 5.412, 23.329], [8.16, 3.687, 19.368], [4.726, 9.41, 21.755], [6.361, 1.162, 17.239], [8.222, 5.411, 23.327], [1.252, 5.888, 18.998], [2.974, 1.315, 23.76], [9.438, 7.078, 16.355], [6.968, 5.304, 19.586], [2.9, 8.301, 20.133], [2.976, 8.001, 22.236], [9.97, 4.119, 23.702], [10.015, 3.116, 20.054], [3.003, 10.735, 19.383], [4.943, 3.914, 19.435], [1.118, 9.7, 19.598], [9.977, 9.371, 23.712], [8.232, 9.588, 19.583], [4.281, 5.88, 19.248], [9.985, 8.124, 20.089], [8.224, 6.886, 21.944], [9.973, 2.749, 22.231], [8.661, 10.302, 17.374], [9.975, 8.002, 22.237], [2.976, 6.56, 23.757], [5.678, 4.569, 17.541], [1.053, 10.962, 17.818], [1.131, 8.291, 18.067], [3.002, 3.199, 20.045], [2.975, 4.119, 23.694], [1.219, 4.159, 21.745], [9.975, 1.314, 23.764], [2.974, 2.748, 22.225], [8.223, 4.159, 21.742], [1.721, 3.227, 17.771], [9.974, 6.559, 23.757], [1.226, 6.884, 21.943], [6.395, 7.073, 16.633], [1.224, 9.41, 21.755], [9.323, 5.149, 16.064], [1.224, 10.666, 23.338], [6.475, 8.002, 22.235], [6.473, 4.117, 23.696], [2.956, 1.45, 17.722], [8.102, 7.915, 18.388], [6.346, 8.228, 20.159], [4.725, 6.884, 21.938], [2.974, 9.372, 23.709], [0.551, 8.19, 13.653], [10.137, 0.534, 16.747], [4.894, 8.069, 14.626], [3.889, 3.412, 13.668], [4.192, 1.932, 14.661], [4.862, 10.728, 13.713], [1.128, 3.067, 16.056], [4.728, 2.216, 18.27], [4.898, 6.707, 15.694], [10.074, 2.242, 16.251], [5.096, 9.752, 12.216], [1.266, 9.688, 14.21], [6.672, 9.023, 12.428], [7.794, 8.577, 16.417], [4.599, 8.328, 18.2], [4.285, 10.919, 16.583], [5.776, 2.555, 15.767], [9.403, 5.02, 18.066], [7.625, 4.411, 15.623], [4.64, 9.705, 15.238], [3.397, 6.59, 16.568], [7.738, 2.462, 17.897]]}, "run_times": ["melt and quench of 2 cells with the learned potential PET-MAD, 64 runs (166 atoms): 1,960 to 6,501 s each on 4 vCPUs (AMD EPYC, Intel Xeon).", "r²SCAN relaxation, 128 runs (166 atoms): 92 to 930 s each on 16 vCPUs (AMD EPYC, Intel Xeon).", "HSE06 single point, 4 runs (166 atoms): 463 to 975 s each on 16 vCPUs (AMD EPYC, Intel Xeon)."]}